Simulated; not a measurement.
{"material": "amorphous Ta₀.₈B₀.₂O₂.₃ on GaN", "family": "amorphous insulators on GaN and silicon carbide", "design": {"channel": "GaN", "host": "Ta", "guest": "B", "share": 0.2, "nitrogen": 0}, "what": "one cell of amorphous Ta₀.₈B₀.₂O₂.₃", "formula": "Ta24B6O69", "method": "Quenched from the melt with the learned potential PET-MAD, which also gave the vibrations, and relaxed with its cell in r²SCAN (our DFT code). The gap with vibrations is from one snapshot, so its difference from the gap at rest is noisy. A gap is at Γ. It passes over one filled level for every 20 anions, and up to as many empty ones that are spread over fewer than ten atoms. The optical permittivity is from r²SCAN in VASP.", "check_against_measurements": {"summary": "Barriers for holes were compared with 18 photoemission values from three groups, mostly of simple oxides on GaN. A change of insulator within one group's values was 0.63 eV off, against 1.03 eV for predicting no change, but among the metal oxides alone it was hardly better than predicting no change. Barriers for electrons failed the same check (1.6 eV off, no better than no change), and oxynitrides, the interface's own dipole and the other properties are unchecked.", "properties": {"barrier for holes": {"bar": "missed, with an error in a change of 0.63 eV, where 0.5 was allowed and predicting no change gives 1.03", "least_change_taken_as_resolved": "0.65 eV"}}, "failed": {"barrier for electrons": "an error in a change of 1.63 eV, against a bar of 0.50 and 1.60 for predicting no change"}}, "known_limit": "Against 12 measured cases on GaN and SiC, ten of this method's conduction edges were within about 0.8 eV, as often high as low. MgO's was about 3 eV too low, and that of an oxide of Al and Ti 1.5 eV too high. So a change in the barrier for electrons between insulators was no better than predicting none.", "caveats": ["By our own rule, a cell is partly crystallised if its cations' strongest Bragg peak is over half a perfect crystal's. Glassy ones have 0.15 to 0.4 of it, and some lie between.", "The hybrid's gaps of these glasses can miss those of real films by about 2 eV either way. Silica's is 9.9 eV against a measured 8.9 (Afanas'ev and Stesmans, 2000), and MgO's barriers on GaN are 2.3 eV for holes and 0.1 for electrons, against a measured 1.2 and 2.8 (Supardan and colleagues, 2019)."], "quench_ps": 14.1, "partly_crystallised": false, "density_g_cm3": 6.591, "optical_permittivity_zz": 3.899, "gap_ev": {"r2scan": 4.09, "hse06": 5.183, "dielectric_dependent_pbe0": 6.013, "dielectric_dependent_pbe0_with_vibrations": 5.471}, "cations": {"B": {"anions_around": 2.833, "median_bond_angstrom": 1.37}, "Ta": {"anions_around": 5.792, "median_bond_angstrom": 1.96}}, "largest_force_left_ev_angstrom": 0.08, "structure_from_learned_potential": {"lattice_angstrom": [[11.233, 0.0, 0.0], [0.0, 11.233, 0.0], [0.0, 0.0, 11.233]], "sites_fractional": [["O", 0.4886, 0.7481, 0.6177], ["Ta", 0.7353, 0.6541, 0.2966], ["Ta", 0.8131, 0.5107, 0.0198], ["Ta", 0.7102, 0.2598, 0.2245], ["O", 0.5874, 0.79, 0.8797], ["O", 0.0045, 0.8879, 0.9501], ["O", 0.9398, 0.0524, 0.7643], ["Ta", 0.154, 0.951, 0.0122], ["B", 0.0875, 0.5611, 0.6396], ["O", 0.9221, 0.6379, 0.9529], ["O", 0.3988, 0.6335, 0.0551], ["O", 0.7396, 0.387, 0.1148], ["Ta", 0.468, 0.1482, 0.6963], ["Ta", 0.1086, 0.2792, 0.4655], ["O", 0.811, 0.8705, 0.8561], ["O", 0.373, 0.4873, 0.6877], ["O", 0.13, 0.666, 0.5925], ["O", 0.6771, 0.618, 0.9742], ["Ta", 0.4644, 0.4988, 0.3278], ["O", 0.4861, 0.227, 0.5436], ["Ta", 0.6837, 0.26, 0.923], ["B", 0.1477, 0.7643, 0.6622], ["O", 0.1345, 0.5161, 0.7407], ["O", 0.9608, 0.4161, 0.0213], ["O", 0.1567, 0.2925, 0.1055], ["O", 0.5632, 0.3556, 0.2979], ["O", 0.0431, 0.0942, 0.9955], ["O", 0.8258, 0.1389, 0.2376], ["O", 0.6194, 0.1565, 0.3369], ["Ta", 0.0347, 0.2735, 0.9829], ["O", 0.2215, 0.8533, 0.6298], ["O", 0.4922, 0.9393, 0.4142], ["Ta", 0.2199, 0.9898, 0.528], ["O", 0.2978, 0.4391, 0.9102], ["O", 0.9434, 0.2527, 0.4807], ["O", 0.5129, 0.5954, 0.8423], ["O", 0.6692, 0.5608, 0.6515], ["Ta", 0.2708, 0.6918, 0.1538], ["O", 0.1117, 0.2972, 0.8432], ["O", 0.7967, 0.3825, 0.557], ["O", 0.6456, 0.1902, 0.0757], ["O", 0.4212, 0.9865, 0.0663], ["Ta", 0.9344, 0.752, 0.8389], ["O", 0.3471, 0.055, 0.6122], ["O", 0.3813, 0.8014, 0.2214], ["O", 0.1948, 0.3395, 0.5919], ["B", 0.8444, 0.3239, 0.4602], ["O", 0.9444, 0.9314, 0.2681], ["O", 0.2772, 0.0104, 0.916], ["B", 0.5966, 0.6699, 0.9007], ["O", 0.1374, 0.7437, 0.2643], ["O", 0.7656, 0.4052, 0.8863], ["Ta", 0.5052, 0.592, 0.6515], ["O", 0.4792, 0.017, 0.8552], ["O", 0.7043, 0.8446, 0.6616], ["O", 0.3188, 0.5729, 0.2897], ["O", 0.2062, 0.7908, 0.031], ["O", 0.8773, 0.6615, 0.7102], ["O", 0.8003, 0.343, 0.3509], ["Ta", 0.7779, 0.974, 0.2611], ["O", 0.9972, 0.5014, 0.5831], ["O", 0.1856, 0.1445, 0.4226], ["O", 0.1196, 0.3841, 0.3369], ["O", 0.1749, 0.541, 0.1256], ["O", 0.0862, 0.7756, 0.7675], ["Ta", 0.6119, 0.8719, 0.5123], ["Ta", 0.8295, 0.5458, 0.5874], ["Ta", 0.4344, 0.4823, 0.9831], ["O", 0.1656, 0.9857, 0.1725], ["O", 0.8278, 0.5786, 0.1789], ["B", 0.3996, 0.0045, 0.9493], ["O", 0.3915, 0.1162, 0.2785], ["O", 0.7187, 0.0658, 0.8686], ["Ta", 0.2495, 0.3869, 0.749], ["O", 0.8094, 0.9774, 0.0797], ["Ta", 0.8764, 0.0238, 0.9435], ["O", 0.6387, 0.734, 0.4289], ["Ta", 0.6425, 0.9263, 0.7946], ["O", 0.5491, 0.3681, 0.9566], ["O", 0.3907, 0.4131, 0.136], ["Ta", 0.1017, 0.897, 0.3108], ["O", 0.0639, 0.9251, 0.4718], ["O", 0.5839, 0.5874, 0.2491], ["O", 0.3514, 0.3528, 0.3503], ["O", 0.7356, 0.9537, 0.4262], ["O", 0.7667, 0.7978, 0.2356], ["O", 0.5956, 0.2297, 0.7793], ["Ta", 0.4713, 0.2242, 0.3762], ["O", 0.8284, 0.609, 0.4365], ["O", 0.2671, 0.9345, 0.3771], ["O", 0.8657, 0.2061, 0.9538], ["Ta", 0.4478, 0.9553, 0.2425], ["Ta", 0.2286, 0.4086, 0.2045], ["B", 0.0221, 0.0809, 0.6965], ["O", 0.6081, 0.9558, 0.2111], ["O", 0.3462, 0.2434, 0.7645], ["O", 0.5728, 0.0093, 0.6536], ["O", 0.4911, 0.5307, 0.4856], ["O", 0.1077, 0.1069, 0.6293]]}, "structure_after_r2scan": {"lattice_angstrom": [[11.087, 0.006, 0.261], [0.006, 11.566, 0.238], [0.261, 0.238, 10.84]], "sites_fractional": [["O", 0.4757, 0.7296, 0.6335], ["Ta", 0.7125, 0.6553, 0.2935], ["Ta", 0.8291, 0.5149, 0.0253], ["Ta", 0.7072, 0.2532, 0.2487], ["O", 0.5835, 0.7884, 0.9078], ["O", 0.0033, 0.8831, 0.9403], ["O", 0.9502, 0.0389, 0.7347], ["Ta", 0.1423, 0.9509, 0.0082], ["B", 0.1214, 0.5836, 0.6194], ["O", 0.9445, 0.6323, 0.9481], ["O", 0.3811, 0.6267, 0.0383], ["O", 0.7501, 0.3731, 0.113], ["Ta", 0.4899, 0.1631, 0.7073], ["Ta", 0.157, 0.2897, 0.4361], ["O", 0.8115, 0.859, 0.8489], ["O", 0.3958, 0.473, 0.7618], ["O", 0.1851, 0.6826, 0.5801], ["O", 0.6983, 0.6239, 0.9816], ["Ta", 0.4416, 0.4807, 0.3396], ["O", 0.5377, 0.2603, 0.5763], ["Ta", 0.6778, 0.2898, 0.9555], ["B", 0.1814, 0.7786, 0.6485], ["O", 0.1607, 0.5209, 0.7181], ["O", 0.9832, 0.4119, 0.0315], ["O", 0.1344, 0.2524, 0.0735], ["O", 0.551, 0.3425, 0.3045], ["O", 0.0308, 0.0889, 0.959], ["O", 0.813, 0.1212, 0.2437], ["O", 0.6239, 0.1562, 0.3772], ["Ta", 0.0099, 0.2607, 0.9634], ["O", 0.264, 0.8656, 0.6238], ["O", 0.4421, 0.9251, 0.4484], ["Ta", 0.2659, 0.9929, 0.5073], ["O", 0.2489, 0.4255, 0.9321], ["O", 0.9878, 0.283, 0.471], ["O", 0.5342, 0.5992, 0.8517], ["O", 0.6758, 0.5607, 0.6396], ["Ta", 0.266, 0.6909, 0.1648], ["O", 0.0903, 0.2973, 0.8143], ["O", 0.8335, 0.3993, 0.5552], ["O", 0.634, 0.1956, 0.098], ["O", 0.3867, 0.9993, 0.0763], ["Ta", 0.9435, 0.7515, 0.8307], ["O", 0.3775, 0.1162, 0.5533], ["O", 0.389, 0.7964, 0.2144], ["O", 0.2076, 0.3428, 0.5886], ["B", 0.8778, 0.335, 0.4587], ["O", 0.917, 0.8988, 0.3064], ["O", 0.2696, 0.0172, 0.9046], ["B", 0.6087, 0.6723, 0.9161], ["O", 0.1373, 0.7491, 0.2814], ["O", 0.7789, 0.4196, 0.8906], ["Ta", 0.5104, 0.5794, 0.6602], ["O", 0.482, 0.0157, 0.8708], ["O", 0.6814, 0.8328, 0.6636], ["O", 0.3193, 0.5813, 0.2983], ["O", 0.2105, 0.806, 0.0399], ["O", 0.8755, 0.6677, 0.7084], ["O", 0.8144, 0.3295, 0.3556], ["Ta", 0.7651, 0.9614, 0.2555], ["O", 0.0215, 0.5512, 0.5613], ["O", 0.1858, 0.1386, 0.4173], ["O", 0.1362, 0.3783, 0.2866], ["O", 0.1516, 0.5713, 0.1173], ["O", 0.0942, 0.7853, 0.7433], ["Ta", 0.5845, 0.8592, 0.5197], ["Ta", 0.8468, 0.5591, 0.579], ["Ta", 0.4112, 0.4901, 0.9554], ["O", 0.1118, 0.9907, 0.1701], ["O", 0.8216, 0.5683, 0.1882], ["B", 0.3839, 0.0104, 0.9501], ["O", 0.406, 0.1153, 0.2981], ["O", 0.7209, 0.0473, 0.8431], ["Ta", 0.2395, 0.3738, 0.7532], ["O", 0.8114, 0.9747, 0.074], ["Ta", 0.8708, 0.0147, 0.9198], ["O", 0.6124, 0.7294, 0.4264], ["Ta", 0.6318, 0.9182, 0.8006], ["O", 0.5401, 0.3925, 0.9815], ["O", 0.3481, 0.4176, 0.1304], ["Ta", 0.085, 0.895, 0.3219], ["O", 0.0907, 0.9308, 0.4875], ["O", 0.5725, 0.568, 0.2601], ["O", 0.3427, 0.337, 0.3923], ["O", 0.7062, 0.9402, 0.4279], ["O", 0.736, 0.7923, 0.2114], ["O", 0.5969, 0.2324, 0.8167], ["Ta", 0.4677, 0.2109, 0.4137], ["O", 0.8239, 0.6277, 0.427], ["O", 0.2607, 0.943, 0.3386], ["O", 0.8445, 0.1992, 0.9444], ["Ta", 0.4251, 0.955, 0.2406], ["Ta", 0.1793, 0.4114, 0.1189], ["B", 0.055, 0.0549, 0.6877], ["O", 0.5908, 0.963, 0.225], ["O", 0.3481, 0.2402, 0.7686], ["O", 0.557, 0.0076, 0.658], ["O", 0.4657, 0.5161, 0.504], ["O", 0.1621, 0.0747, 0.6505]]}, "run_times": ["r²SCAN and HSE06 on the channel's crystal in our DFT code (4 atoms): 11 s on 16 vCPUs (Intel Xeon).", "melt, quench and vibrations of the glass with PET-MAD, 6 runs (99 atoms): 1,955 to 2,280 s each on 4 vCPUs (AMD EPYC).", "r²SCAN relaxation of the glass in our DFT code, 6 runs (99 atoms): 195 to 463 s each on 16 vCPUs (AMD EPYC).", "levels of the glass in our DFT code, once with HSE06 and twice with dielectric-dependent PBE0, 6 runs (99 atoms): 195 to 840 s each on 16 vCPUs (AMD EPYC, Intel Xeon).", "melt and quench of the insulator on the channel with PET-MAD, 10 runs (276 atoms): 813 to 1,658 s each on 16 vCPUs (AMD EPYC, Intel Xeon).", "r²SCAN relaxation of the stack in our DFT code, 10 runs (366 atoms): 414 to 846 s each on 16 vCPUs (Intel Xeon)."]}